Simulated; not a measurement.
{"formula": "CaAu(SeO3)2", "space_group": "C2/c", "property": "relaxed structure and formation energy", "method": {"name": "r²SCAN", "program": "dft", "known_error": "On oxides and halides in our tests, it missed measured formation enthalpies by 0.07 eV per atom and volumes by 1% on average. Its competing phases and elements may have used any of our builds. Put on one zero, their energies agreed within 0.13 meV per atom in nine of ten, but about one magnetic run in fifty ended in another state."}, "notes": ["The values with spin–orbit coupling rest on a further run, with no atom moved and the spins started along c. All the others leave it out.", "The hull is built from a list of measured and predicted phases of these elements, in the same method. Most of those were relaxed by a learned potential and then loosely by DFT, which in a few left the potential's cell as it was.", "In our tests the cohesive energies of 22 transition metals missed by 0.4 eV per atom on average, and a compound carries its elements' errors in proportion.", "A label such as O1 counts that element's sites, in the structure's order.", "The formation energy is relative to fcc Ca, fcc Au, trigonal Se and O₂ molecules.", "Our list of phases has no other structure of this formula, so none was compared.", "Its gap is called direct or indirect in the zone of the magnetic cell, which is twice as large as the crystal's primitive cell and folds its bands.", "r²SCAN can choose the wrong magnetic order, or give one to a crystal that really has none."], "caution": "Some of these results are doubtful; see the notes after them.", "values": {"formation_energy_eV_per_atom": -1.212, "energy_above_hull_meV_per_atom": 88, "cohesive_energy_eV_per_atom": 3.97, "band_gap_eV": 1.07, "gap_is_direct": false, "least_direct_gap_eV": 1.1, "density_g_per_cm3": 5.31, "volume_Å3_per_atom": 15.34, "magnetic_order": "antiferromagnetic", "kind_of_order_is_decided_in_this_method": true, "net_moment_μB_per_formula_unit": 0.0, "formation_energy_with_spin_orbit_eV_per_atom": -1.21, "band_gap_with_spin_orbit_eV": 1.03, "dimensions_of_bonding": 3, "is_polar": false, "nearest_neighbours_Å": {"Se–O": 1.66, "Au–O": 2.14, "Ca–O": 2.45}, "neighbours": {"Ca": "8 O at 2.45 to 2.58 Å", "Au": "4 O (2 at 2.14 and 2 at 2.19 Å) [AuO₄ square, angles 79 to 101°]", "Se": "3 O (1 at 1.66, 1 at 1.73 and 1 at 1.74 Å) [SeO₃ trigonal pyramid]", "O1": "1 Se at 1.73 Å, 1 Au at 2.14 Å (Se–O–Au 113°) and 1 Ca at 2.45 Å", "O2": "1 Se at 1.74 Å, 1 Au at 2.19 Å (Se–O–Au 112°) and 1 Ca at 2.58 Å", "O3": "1 Se at 1.66 Å and 2 Ca at 2.48 and 2.54 Å"}, "shortest_distances_of_other_pairs_Å": {"Ca–Au": 3.76}, "lowest_mixture_of_other_formulas": [{"formula": "CaSeO4", "space_group": "Cmce", "share_of_atoms": 0.6, "formation_energy_eV_per_atom": -1.815, "structure_is_from": "the Materials Project"}, {"formula": "SeO2", "space_group": "P4_2/mbc", "share_of_atoms": 0.3, "formation_energy_eV_per_atom": -0.705, "structure_is_from": "the Materials Project"}, {"formula": "Au", "share_of_atoms": 0.1}], "energy_above_that_mixture_meV_per_atom": 88}, "structure": {"cell": {"a": 7.769, "b": 5.279, "c": 14.976, "beta": 92.55}, "sites": [["Ca", "4e", 0, 0.0724, 0.25], ["Au", "4a", 0, 0, 0], ["Se", "8f", 0.1341, 0.5024, 0.1084], ["O", "8f", -0.0315, 0.2101, 0.878], ["O", "8f", 0.0419, 0.2988, 0.4023], ["O", "8f", 0.2008, 0.4332, 0.2127]], "relaxed_in": "r²SCAN", "before_relaxation": {"source": "a calculated one from the Open Quantum Materials Database", "space_group": "C2/c", "cell": {"a": 7.293, "b": 5.402, "c": 14.82, "beta": 96.28}, "sites": [["Ca", "4e", 0, 0.06, 0.25], ["Au", "4a", 0, 0, 0], ["Se", "8f", 0.1108, 0.4959, 0.1108], ["O", "8f", 0.0155, 0.2296, 0.8812], ["O", "8f", 0.0715, 0.2772, 0.4032], ["O", "8f", 0.1885, 0.4352, 0.22]]}}, "notes_on_the_results": {"notes": ["DFT reaches this structure both by itself and after a learned potential has taken the relaxation's first steps. No distortion of lower symmetry was looked for, except any that an order of spins or orbitals brings, so the crystal may be unstable against one.", "Through its 8 O, Ca shares edges with 2 Au and 2 Se, and corners with 4 Ca and 4 Se. Through its 4 O, Au shares edges with 2 Ca, and corners with 4 Se. Through its 3 O, Se shares an edge with 1 Ca, and corners with 2 Ca and 2 Au.", "Without a U, the gap in r²SCAN of a compound with moments on an open d shell can be several times too narrow."]}, "run_times": {"relaxation_and_ground_state": ["The learned potential PET-MAD, first guess at the structure, which DFT may not use (20 atoms): 16 s on 4 vCPUs (Intel Xeon).", "r²SCAN single point, 2 runs (20 atoms): 17 s (48 k-points, light settings) and 28 s (30 k-points, spin-polarised) on 4 vCPUs (Intel Xeon).", "r²SCAN single point, 25 runs (spin-polarised): from 5 s (20 atoms, 48 k-points, light settings) to 57 s (80 atoms, 32 k-points) on 16 vCPUs, summing to 6.2 min.", "r²SCAN relaxation, 5 runs (spin-polarised): from 13 s (20 atoms, 48 k-points, 7 steps) to 24 s (40 atoms, 16 k-points, 2 steps) on 16 vCPUs, summing to 95 s.", "r²SCAN single point with band energies, 3 runs (40 atoms, spin-polarised): from 22 s (12 k-points, bands at 13 k-points) to 92 s (64 k-points, bands at 66 k-points) on 16 vCPUs, summing to 3.0 min.", "r²SCAN+SOC single point with band energies (40 atoms, 12 k-points, bands at 13 k-points): 2.5 min on 16 vCPUs (Intel Xeon).", "Together these used 3.6 vCPU-hours."]}}